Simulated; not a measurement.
{"formula": "C16H12BClN2", "space_group": "P2_1", "property": "spin–orbit splittings at the band edges", "method": {"name": "r²SCAN with spin–orbit coupling", "program": "dft", "known_error": "In our tests on 11 semiconductors with no atom heavier than tellurium, r²SCAN's split-off energies were typically 5% under the measured ones (in Carrier and Wei, arXiv:cond-mat/0403409), while its gaps are usually too narrow, and its spin splittings have had only one test against measurement (Sakano et al., arXiv:1205.3005)."}, "notes": ["The bands, and so the gap, were made self-consistent with spin–orbit coupling, with no atom moved.", "Coordinates of k are in the reciprocal axes of the conventional cell.", "The remaining notes are on the crystal's structure and ground state.", "In a crystal of molecules, the gap in r²SCAN+rVV10 was typically 35 to 45% narrower than by G₀W₀ in our tests."], "structure": {"cell": {"a": 4.574, "b": 10.213, "c": 13.319, "beta": 97.28}, "sites": [["C", "2a", 0.0092, 0, 0.1072], ["C", "2a", 0.0697, 0.1189, 0.2702], ["C", "2a", 0.0838, 0.9846, 0.0099], ["C", "2a", 0.1387, 0.103, 0.1698], ["C", "2a", 0.1655, 0.6502, 0.3755], ["C", "2a", 0.1992, 0.2192, 0.3304], ["C", "2a", 0.1983, 0.6405, 0.2737], ["C", "2a", 0.287, 0.0702, 0.9742], ["C", "2a", 0.3034, 0.7482, 0.4362], ["C", "2a", 0.3426, 0.1903, 0.1321], ["C", "2a", 0.3955, 0.3054, 0.292], ["C", "2a", 0.3757, 0.7315, 0.2329], ["C", "2a", 0.4144, 0.1709, 0.033], ["C", "2a", 0.4681, 0.292, 0.1955], ["C", "2a", 0.4758, 0.3309, 0.7088], ["C", "2a", 0.4815, 0.837, 0.3935], ["H", "2a", 0.018, 0.4067, 0.0379], ["H", "2a", 0.0886, 0.5634, 0.2276], ["H", "2a", 0.1663, 0.5485, 0.6234], ["H", "2a", 0.146, 0.2307, 0.4069], ["H", "2a", 0.2669, 0.3448, 0.9014], ["H", "2a", 0.2761, 0.7539, 0.5157], ["H", "2a", 0.3481, 0.055, 0.899], ["H", "2a", 0.3726, 0.8567, 0.8324], ["H", "2a", 0.394, 0.7244, 0.1527], ["H", "2a", 0.4093, 0.4117, 0.5572], ["H", "2a", 0.418, 0.7333, 0.993], ["H", "2a", 0.4925, 0.3842, 0.3396], ["B", "2a", 0.2647, 0.4285, 0.754], ["N", "2a", 0.1273, 0.5328, 0.6953], ["N", "2a", 0.1878, 0.4174, 0.8541], ["Cl", "2a", 0.0516, 0.0361, 0.5709]], "relaxed_in": "r²SCAN+rVV10", "starting_structure": "a measured one from the Crystallography Open Database"}, "values": {"r²SCAN_gap_without_the_coupling_eV": 2.07, "r²SCAN_gap_with_the_coupling_eV": 2.07, "valence_top_at": "zone-boundary point k = (0.5, 0, 0)", "conduction_bottom_at": "zone-boundary point k = (0.5, 0, −0.5)", "valence_spin_splitting_meV": 0, "valence_spin_splitting_coefficient_α_eV_Å": "under 0.05", "conduction_spin_splitting_meV": 0, "conduction_spin_splitting_coefficient_α_eV_Å": "under 0.05"}, "ground_state": {"method": "r²SCAN+rVV10", "program": "dft", "energy_above_hull_meV_per_atom": 208, "magnetic_order": "none"}, "notes_on_the_results": {"notes": ["Without the coupling, neither edge is a threefold level that lies clear of the other bands, so no split-off energy is given.", "Spins at the valence edge: the band's two branches lie within 1 meV of each other. Near the zone-boundary point k = (0.5, 0, 0) they have no splitting that is linear in k, or one with a coefficient under 0.05 eV Å.", "Spins at the conduction edge: the band's two branches lie within 1 meV of each other. Near the zone-boundary point k = (0.5, 0, −0.5) they have no splitting that is linear in k, or one with a coefficient under 0.05 eV Å.", "The remaining notes are on the crystal's structure and ground state.", "Its volume ends 6% smaller than in the measured structure from which it began. The calculation leaves out thermal and zero-point expansion."]}, "run_times": {"this_property": ["r²SCAN single point, 2 runs (64 atoms): 12 s (20 k-points) and 30 s (72 k-points) on 16 vCPUs (Intel Xeon).", "r²SCAN single point with band energies, 2 runs (64 atoms, 20 k-points): 27 s (bands at 27 k-points) and 49 s (bands at 66 k-points) on 16 vCPUs (Intel Xeon).", "r²SCAN+SOC single point with band energies (64 atoms, 20 k-points, with a search for the band edges over many further k-points): 3.8 min on 16 vCPUs (Intel Xeon).", "Together these used 91 vCPU-minutes."]}}